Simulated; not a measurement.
{"subject": "Segregation of N as an interstitial to the metastable form of the coincidence interface of Al3Sc(111) with N-terminated wurtzite AlN(000-1)", "series": ["Guests as interstitials at the metastable form of the coincidence interface of Al3Sc(111) with N-terminated wurtzite AlN(000-1), in which the guest changes", "N as an interstitial at the interfaces of Al3Sc (L12), in which the other material or the faces that meet changes"], "method": "Plane-wave PAW r²SCAN, at a cutoff of 510 eV, with no spin–orbit coupling, zero-point energy or entropy. The periodic cell has 212 sites and one guest for every 1.16 nm² of the interface, 11.6 Å from its images. Its size is fixed, and its second interface, whose atoms are held, is 16.5 Å away across the Al3Sc. The learned potential PET-MAD proposed forms at the interface from 66 starts. r²SCAN relaxed 7 of those forms, mostly the likeliest to be lowest. The perfect crystal, in a cell of 108 sites, was searched likewise. Throughout, the perfect crystal included, the guest is an added atom. It may prefer another sort of site, which isn't compared here. A guest beside a vacancy wasn't tried, and a large one may lie lower there. Nor was it tried on the sites of the AlN or inside that, where it may lie lower. Relaxations ran to 0.015 eV/Å, looser than the program's default, on 4 k-points with a Gaussian smearing of 0.25 eV. Each energy is a single point on 20 k-points, at a smearing of 0.15 eV, with a search for lower electronic states, extrapolated to no smearing. In those the program solves a few k-points and interpolates to the rest, which isn't its default, and the search's trials take a coarser mesh. The other cells' meshes are about as dense. The other methods are such single points on r²SCAN's lowest structures, scaled to their own volume of Al3Sc: PBEsol (480 eV, lengths × 0.9961) and RPBE (480 eV, lengths × 1.0128). Neighbours are an element's atoms up to 1.25 times as far as its nearest. A segregation energy is a form's energy less that of the guest's lowest form in the perfect crystal, so a negative one means that the interface binds it. Whether the guest would dissolve or precipitate isn't tested.", "known_errors": "In our tests on 6 cases at interfaces, twice the area moved the lowest segregation energy by 0.04 eV on average (8% of the mean size, and at most 0.11 eV), and the change in the work of separation by 0.07 eV on average (8% of the mean size, and at most 0.18 eV). Harder searches on other potentials found a form over 0.05 eV lower, in the bulk or at the interface, in none of 20 random cases, and on the faces in 4 of 20. None of those tests had a compound wire or SiO2. An added guest in a conducting compound has many forms. ", "lab_check": "Too few measurements could be compared to pass or fail our segregation energies at interfaces. Against the only one, a loosely measured enthalpy at Al's interface with Al₂O₃, r²SCAN bound the guest too weakly, by 57% of the measured size.", "clean_interface": {"method": "r²SCAN", "surface_cells_of_wire_and_partner": [4, 13], "angle_between_their_shortest_lattice_vectors_deg": 13.9, "wire_strain_percent": 0, "partner_principal_strains_percent": [3.2, 3.2], "wire_thickness_A": 16.5, "partner_thickness_A": 10.2, "wire_atoms_in_a_full_layer": 16, "wire_atoms_added_at_the_interface": 12, "wires_outer_layers": [{"atoms": 13, "spacing_from_the_partners_first_layer_A": 1.98}], "pairs_across_the_interface": {"Al-Al": {"shortest_A": 2.92}, "Al-N": {"shortest_A": 1.94, "within_2.3_A": {"pairs_per_nm2": 7.8, "mean_A": 1.95}}, "Sc-Al": {"shortest_A": 3.03, "within_3.49_A": {"pairs_per_nm2": 10.4, "mean_A": 3.23}}, "Sc-N": {"shortest_A": 2.09, "within_2.89_A": {"pairs_per_nm2": 3.5, "mean_A": 2.12}}}, "work_of_separation_J_m2": 3.6, "parted_face": "The faces keep the interface's own arrangement or number of atoms, so they aren't both perfect.", "work_of_adhesion_against_a_perfect_face_J_m2": 3.08, "work_of_parting_one_layer_within_the_wire_J_m2": 1.9, "found_by": "learned potentials' searches over translations and the number of the wire's formula units, with the lowest forms relaxed in r²SCAN. The orientation and termination were chosen, and the interface was kept sharp.", "antisites": "The clean interface already has Al on a site of the crystal's Sc (0.9 Å from the plane). Sites here are named by their atoms in the clean cell. So a guest or vacancy in such an atom's place is really on the other sublattice, and its binding includes that antisite's removal, while the other element in its place restores the crystal's order."}, "doubts": ["Some of these results are doubtful; see the notes after them."], "in_the_perfect_crystal": [{"form": "interstitial", "r²SCAN": {"nearest_site_of_the_clean_cell_A": 2.04, "guest_to_neighbours_A": {"Al": [2.02, 2.02, 2.02, 2.02], "Sc": [2.16, 2.16]}, "guest_Voronoi_volume_A3": 8.8, "largest_move_of_the_host_A": 0.12, "guest_Bader_charge_e": -2.69}}, {"form": "interstitial", "r²SCAN": {"nearest_site_of_the_clean_cell_A": 1.68, "guest_to_neighbours_A": {"Al": [1.83, 1.83, 1.84], "Sc": [2.06]}, "guest_Voronoi_volume_A3": 10.4, "largest_move_of_the_host_A": 0.15, "guest_Bader_charge_e": -2.44, "above_the_lowest_eV": 0.7}}], "at_the_interface": [{"form": "interstitial, 1.7 Å from the plane", "such_places_per_nm2": 0.86, "r²SCAN": {"nearest_site_of_the_clean_cell_A": 1.78, "guest_to_neighbours_A": {"Al": [1.93], "Sc": [2.02, 2.05, 2.07]}, "guest_Voronoi_volume_A3": 12.6, "largest_move_of_the_host_A": 0.24, "guest_Bader_charge_e": -2.0, "segregation_energy_eV": -2.01}}, {"form": "interstitial, 1.2 Å from the plane", "such_places_per_nm2": 0.86, "r²SCAN": {"nearest_site_of_the_clean_cell_A": 1.67, "guest_to_neighbours_A": {"Al": [1.86, 1.87], "Sc": [2.19, 2.26, 2.27]}, "guest_Voronoi_volume_A3": 10.5, "largest_move_of_the_host_A": 0.69, "guest_Bader_charge_e": -2.29, "segregation_energy_eV": -1.68}}, {"form": "interstitial, 1.9 Å from the plane", "such_places_per_nm2": 0.86, "r²SCAN": {"nearest_site_of_the_clean_cell_A": 1.96, "guest_to_neighbours_A": {"Al": [1.94, 2.08, 2.12], "Sc": [2.2, 2.24, 2.47]}, "guest_Voronoi_volume_A3": 10.5, "largest_move_of_the_host_A": 0.37, "guest_Bader_charge_e": -2.45, "segregation_energy_eV": -1.67}}, {"form": "interstitial, 1.6 Å from the plane", "such_places_per_nm2": 0.86, "r²SCAN": {"nearest_site_of_the_clean_cell_A": 1.72, "guest_to_neighbours_A": {"Al": [1.85, 1.92], "Sc": [2.08, 2.08]}, "guest_Voronoi_volume_A3": 11.7, "largest_move_of_the_host_A": 0.24, "guest_Bader_charge_e": -2.26, "segregation_energy_eV": -1.62}}, {"form": "interstitial, 1.9 Å from the plane", "such_places_per_nm2": 0.86, "r²SCAN": {"nearest_site_of_the_clean_cell_A": 1.83, "guest_to_neighbours_A": {"Al": [1.97, 1.98, 2.15], "Sc": [2.13, 2.17]}, "guest_Voronoi_volume_A3": 11.6, "largest_move_of_the_host_A": 0.22, "guest_Bader_charge_e": -2.38, "segregation_energy_eV": -1.52}}, {"form": "interstitial, 1.6 Å from the plane", "such_places_per_nm2": 0.86, "r²SCAN": {"nearest_site_of_the_clean_cell_A": 1.81, "guest_to_neighbours_A": {"Al": [1.87, 1.89, 1.91], "Sc": [2.12]}, "guest_Voronoi_volume_A3": 11.4, "largest_move_of_the_host_A": 0.23, "guest_Bader_charge_e": -2.43, "segregation_energy_eV": -1.51}}], "lowest_form": {"segregation_energy_eV": {"r²SCAN": -2.01, "PBEsol": -1.74, "RPBE": -1.83}, "agreement": "The methods agree on the sign. In r²SCAN, PBEsol and RPBE the interface binds the guest. They span 0.27 eV, or 13% of the largest."}, "cohesion": {"method": "The cell is parted between its two materials by 13 Å of vacuum, with a dipole correction, and relaxed. The change in the work of separation is the guest's energy on the faces less that in its lowest form at the interface (Rice and Wang's measure), so a positive one strengthens it and a negative one embrittles it. This is ideal brittle parting, with no plasticity, and it matters only as far as the guest gathers there. r²SCAN relaxed 9 of the potential's forms on the faces. The two materials stay joined at the cell's second interface.", "lab_check": "This sort missed its lab check, of the sign of a guest's effect on adhesion. With the guest in the lowest form that counted on either face, r²SCAN (in some cases r²SCAN+rVV10) had the right sign in 12 of 13 cases where it lowers a measured adhesion, and in 6 of 11 where it raises one (3 of 11 before we found values on oxides' faces unsound, and stopped counting them). With the guest kept on the wire's face those were 9 of 13 and 9 of 11. Most of the measurements are loose, and a bare face can be far more reactive than a real one.", "doubts": ["Some of these results are doubtful; see the notes after them."], "with_the_guest_on_the_face_of_the_wire": {"form": "added, 0.5 Å beneath the outermost plane of the face of Al3Sc, though open to the vacuum", "r²SCAN": {"guest_to_neighbours_A": {"Al": [1.99], "Sc": [2.02, 2.04, 2.13]}, "largest_move_of_the_host_A": 1.37, "guest_Bader_charge_e": -2.01, "change_in_work_function_eV": 0.04, "segregation_energy_eV": -1.73}}, "with_the_guest_on_the_face_of_the_other_material": {"form": "added, 2.4 Å beyond the outermost plane of the face of AlN", "r²SCAN": {"guest_to_neighbours_A": {"N": [1.09]}, "largest_move_of_the_host_A": 1.39, "guest_Bader_charge_e": 0.13, "change_in_work_function_eV": 0.08, "segregation_energy_eV": 0.34}, "change_in_work_of_separation_eV_per_guest": {"r²SCAN": 2.36, "PBEsol": 1.72, "RPBE": 1.17}}, "notes_on_the_results": {"doubts": ["A form that counts on the faces moves three or more of the host's atoms by over 0.6 Å in this narrow cell, so its energy may depend on the coverage. ", "In r²SCAN, PBEsol and RPBE, on the faces, the cell without the guest is magnetic, and the guest can change its moments.", "The clean Al3Sc parts more easily within itself, so this isn't where the joint would break, and its own atoms may also gain by staying on the other face.", "So its faces are metastable, and the value of a guest that disturbs them is unsure by up to about 1.0 eV."]}}, "structure": {"about": "The lowest form at the interface, relaxed in r²SCAN, in Å, from the guest outwards. The interface is normal to z.", "cell": [[11.558, 0.0, 0.0], [-5.779, 10.01, 0.0], [0.389, -1.811, 26.69]], "atoms": "N 0.00 0.00 0.00; Al 0.22 0.88 -1.71; Sc -0.82 1.72 0.67; Sc 1.84 -0.63 0.65; Sc -1.30 -1.57 0.36; Al 1.61 -1.64 -1.94; N -0.48 1.61 2.75; N -1.34 -1.51 2.58; Al -2.64 1.10 -1.68; N 1.79 -0.69 2.76; Al 3.11 1.07 -1.54; Al -1.78 0.26 3.20; Al 1.31 1.10 3.25; Al 0.44 -2.00 3.18; Al 1.20 -3.63 0.78; Al 2.97 2.41 0.81; Al -3.81 0.67 0.70; Al -1.24 3.53 -1.53; Al -1.28 0.19 -3.91; Al 0.03 -3.84 -1.56; Sc 1.63 3.65 -1.48; Sc 1.65 0.24 -4.03; N 2.67 2.36 2.73; N -3.57 0.82 2.66; Al 0.09 -2.26 -3.99; Al -4.06 -1.34 -1.73; Al 0.17 4.68 0.81; N 0.90 -3.83 2.69; Al -0.91 3.39 3.29; Al 0.19 2.74 -3.96; Al -2.73 -3.66 -1.58; Al 4.84 0.18 0.81; Sc 4.47 -1.45 -1.60; Al -2.64 -2.79 3.19; Al 3.56 -1.22 3.30; Al -2.66 4.23 0.80; Al 2.98 -3.94 -1.54; Al 4.10 -3.08 0.85; Al -2.70 -2.23 -3.99; Al -2.30 -4.83 0.72; N -1.78 0.28 5.11; N 0.42 4.66 2.75; N 1.33 1.10 5.15; N -2.67 3.92 2.73; N 0.43 -2.01 5.11; Al -2.73 2.75 -3.94; Al 3.09 -2.28 -4.05; N 4.89 0.04 2.76; Al 3.05 2.75 -3.91; Al 2.20 4.15 3.23; N -4.44 -2.28 2.76; Sc -4.18 3.59 -1.51; N 3.99 -3.01 2.81; Al -3.98 2.62 3.23; N -2.22 -4.61 2.64; Sc -4.19 0.27 -4.00; Al 4.45 1.84 3.26; Al -4.89 -0.48 3.25; Al -0.46 1.59 5.67; Al -5.62 1.10 -1.55; Al 1.75 -0.71 5.65; Al 4.51 0.24 -3.95; Al -1.33 -1.50 5.67; Al 2.66 -4.30 3.27; Al -0.43 -5.10 3.21; N -0.90 3.39 5.18; Al 0.16 -0.62 -6.34; N -2.64 -2.79 5.11; N 3.56 -1.22 5.22; Al -5.81 2.89 0.81; Sc -1.27 5.22 -3.92; Al 2.66 2.38 5.68; Sc -1.29 1.88 -6.32; Al -3.53 0.82 5.67; Al 1.62 5.27 -3.93; Al 1.60 1.90 -6.34; Al 0.88 -3.79 5.68; Al -2.74 -0.61 -6.34; N 2.22 4.17 5.13; N -3.99 2.61 5.13; N 4.45 1.85 5.19; Al 3.06 -0.62 -6.36; N -5.76 3.12 2.73; N -4.89 -0.46 5.18; Al -1.29 -3.14 -6.34; N -0.45 -5.08 5.12; N 2.65 -4.32 5.16; Al 5.93 -3.85 -1.59; Sc 1.60 -3.13 -6.35; Al -5.62 2.76 -3.92; Al -2.68 3.90 5.70; Al 5.96 -2.26 -3.99; Al 5.77 -3.55 3.28; Sc 7.05 -2.55 0.68; Al -4.43 -2.28 5.65; Al 4.90 0.06 5.73; Al 3.99 -3.04 5.69; Al -2.22 -4.57 5.68; Al 0.16 4.38 -6.31; N -0.44 1.59 7.58; N 1.74 -0.70 7.56; Al -4.19 5.26 -3.94; Al -4.17 1.91 -6.33; N -1.34 -1.48 7.58; Sc 4.49 1.89 -6.30; Al -7.06 3.58 -1.48; Al -2.73 4.39 -6.32; Al 3.04 4.39 -6.32; Al 1.34 1.10 8.12; Al -1.74 0.31 8.16; Al 0.44 -1.99 8.13; N 2.65 2.41 7.58; N -3.51 0.82 7.57; Al 4.50 -3.14 -6.35; N 0.89 -3.79 7.59; N 5.78 -3.55 5.17; Al -5.76 3.14 5.66; Al 5.94 -0.62 -6.34; Al 0.15 1.04 -8.70; Al -0.89 3.39 8.12; Al 3.48 -1.29 8.06; Sc -1.29 -1.46 -8.71; N -2.67 3.90 7.60; Al 1.60 -1.46 -8.70; Al -2.66 -2.78 8.13; N -4.43 -2.28 7.56; N 3.98 -3.06 7.59; N -2.22 -4.57 7.59; N 4.90 0.06 7.72; Al -2.73 1.05 -8.70; Al 3.05 1.04 -8.69; Al -4.78 -0.49 8.07; Al 4.43 1.97 8.07; Al -3.98 2.61 8.14; Al 2.21 4.19 8.16; Al -1.29 3.55 -8.69; Al -5.62 4.39 -6.31; Sc 1.59 3.54 -8.70; Al 0.15 -3.96 -8.70; Al -0.44 -5.06 8.13; Al 2.65 -4.33 8.16; Sc -7.08 5.22 -3.93; Al -4.17 -1.45 -8.70; Sc 4.50 -1.47 -8.71; Al -2.74 -3.96 -8.70; Al 6.23 -5.34 5.70; N -5.75 3.16 7.56; Al 3.05 -3.96 -8.70; N 1.37 1.13 10.02; Sc 7.38 -3.12 -6.35; N 0.46 -1.98 10.03; N -1.73 0.32 10.09; Sc -4.18 3.56 -8.70; Al -5.62 1.05 -8.68; Al 5.77 -3.54 8.13; N -0.89 3.40 10.01; N 3.53 -1.23 9.97; N -2.67 -2.76 10.03; Al -0.39 1.65 10.64; Al 1.78 -0.66 10.62; Al -1.33 -1.50 10.63; Al 4.90 0.07 9.91; N -3.98 2.58 10.03; N -4.85 -0.47 9.97; Al -1.29 0.19 -11.08; N 2.20 4.21 10.09; Sc 1.61 0.17 -11.04; N 6.22 -5.33 7.60; Al 2.69 2.40 10.65; N -0.44 -5.08 10.03; Al -3.54 0.80 10.65; Al 5.94 -3.97 -8.70; N 2.65 -4.34 10.09; Al 0.87 -3.77 10.62; Al 0.14 -2.30 -11.08; Al 0.15 2.69 -11.10; Al -2.65 3.85 10.63; Al -2.73 -2.29 -11.08; Al 3.07 -2.30 -11.08; Al -2.75 2.73 -11.08; Al -7.07 3.55 -8.68; Al 3.97 -3.01 10.64; Al -4.47 -2.27 10.63; Al 3.03 2.69 -11.04; Al -2.20 -4.54 10.63; Sc -4.15 0.23 -11.04; Al 4.51 0.19 -11.05; N 5.74 -3.52 10.02; Sc -1.29 5.21 -11.04; Al 1.59 5.18 -11.08; N -7.10 1.90 9.98; Al -5.74 3.13 10.63; Al -5.63 2.73 -11.04; Al 5.95 -2.30 -11.10; Al -4.19 5.21 -11.10; Sc -0.96 0.05 13.27; Al 6.16 -5.31 10.63; Al 1.98 -0.01 13.25; Al 0.55 -2.46 13.17; Al 0.50 2.51 13.21; Al -2.35 -2.44 13.17; Al -2.36 2.61 13.21; Al -3.83 0.08 13.27; Al 3.42 2.50 13.28; Al 3.48 -2.44 13.27; Al -0.91 -4.97 13.18; Sc -7.10 5.22 -11.04; Sc 4.48 1.86 -13.33; Sc 2.01 -4.91 13.27; Al -5.28 2.58 13.25; Al 6.37 -2.43 13.24; Al 4.93 -4.97 13.20; Sc 7.80 -5.00 13.27"}, "notes_on_the_results": {"doubts": ["The clean interface is only metastable. "]}, "run_times": ["relaxations with the learned potential PET-MAD, which propose the guest's sites, 4 runs (108 to 212 atoms): 170 to 922 s each on 16 vCPUs (AMD EPYC).", "r²SCAN relaxation, 13 runs (108 to 213 atoms): 79 to 1,603 s each on 8 vCPUs (AMD EPYC, Intel Xeon).", "r²SCAN single point, with a search for lower electronic states, in the DFT code, 3 runs (108 to 109 atoms): 355 to 442 s each on 8 vCPUs (AMD EPYC).", "PBEsol stresses of the perfect crystal, for its lattice, in the DFT code (4 atoms): 5 s on 16 vCPUs (AMD EPYC).", "PBEsol single point, with a search for lower electronic states, in the DFT code, 2 runs (108 to 109 atoms): 115 to 137 s each on 8 vCPUs (AMD EPYC).", "RPBE stresses of the perfect crystal, for its lattice, in the DFT code (4 atoms): 5 s on 16 vCPUs (AMD EPYC).", "RPBE single point, with a search for lower electronic states, in the DFT code, 2 runs (108 to 109 atoms): 137 to 166 s each on 8 vCPUs (AMD EPYC).", "r²SCAN single point, with a search for lower electronic states, in the DFT code, 7 runs (212 to 213 atoms): 666 to 2,776 s each on 16 vCPUs (AMD EPYC, Intel Xeon).", "PBEsol single point, with a search for lower electronic states, in the DFT code (213 atoms): 744 s on 16 vCPUs (Intel Xeon).", "PBEsol single point, with a search for lower electronic states, in the DFT code, 2 runs (212 atoms): 20 to 82 s each on one H200.", "RPBE single point, with a search for lower electronic states, in the DFT code (213 atoms): 1,198 s on 16 vCPUs (Intel Xeon).", "RPBE single point, with a search for lower electronic states, in the DFT code, 2 runs (212 atoms): 22 to 90 s each on one H200.", "r²SCAN relaxation, 17 runs (212 to 213 atoms): 701 to 5,242 s each on 16 vCPUs (AMD EPYC, Intel Xeon).", "r²SCAN single point, with a search for lower electronic states, in the DFT code (212 atoms): 120 s on one H200.", "r²SCAN relaxation, 2 runs (212 atoms): 37 to 50 s each on one H100.", "r²SCAN single point, with a search for lower electronic states, in the DFT code, 3 runs (213 atoms): 106 to 133 s each on one H100.", "PBEsol single point, with a search for lower electronic states, in the DFT code, 3 runs (213 atoms): 63 to 93 s each on one H100.", "RPBE single point, with a search for lower electronic states, in the DFT code, 3 runs (213 atoms): 76 to 95 s each on one H100."]}